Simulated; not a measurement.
{"formula": "La2FeAlO6", "space_group": "R-3", "property": "orbital make-up of the electronic states", "method": {"name": "r²SCAN+U (U = 2.5 eV on Fe), with Löwdin's projections of the states", "program": "our DFT code", "known_error": "In our tests on eleven compounds of Cr to Ni, VASP's U, which acts on other orbitals than our DFT code's, gave the d states 1 to 9 points more of the valence edge, in one made the lowest empty state another band's, and moved the d states' centre up by up to 0.4 eV and the anion's p down by up to 0.6 in the five where those were compared, while another choice of orbitals often changes a share by 10 to 60% of itself."}, "notes": ["Our DFT code projects the states on free atoms' orbitals, made orthogonal by Löwdin's method, and our own script averages over energy, so counts and shares are approximate.", "A shell's centre is the mean energy of the middle 80% of its filled states, over all its element's atoms, and its marks are the means around their 10% and 90% points. Its count includes its share of the bonds, so a formally empty shell has one too.", "What a shell has below the lowest energy that is counted, as in the 2s bands of N, O and F, is left out, so its count can be short.", "Energies are from the valence-band top, and states are counted down to −12 eV. A shell may have gaps between its marks, so its centre is a mean and needn't be a level. Weight in a distant band can pull a mark far out, and the centre too.", "The U lowers the filled states of the shell that it acts on and raises the empty ones, so these figures depend on its size.", "The shares of the highest filled and the lowest empty state are means over any states that are degenerate with them. Those within 0.3 eV can differ, since a flatter band nearby can outweigh that state.", "The rest of the states lies in shells that aren't named, such as most elements' outer s, or in no orbital, as between the atoms. Most metals' empty p shells aren't projected on, so their neighbours' counts and shares take in part of that weight.", "The d shell of La is wide enough to take in part of the neighbours' states, so its weight in the filled states can be too high.", "The f shell of La is empty in the free atom, so its count is mixed in from other states, and its weight in the filled states depends much on the projection.", "The remaining notes are on the crystal's structure and ground state.", "In our tests on oxides, the gap in r²SCAN with a U missed measured ones by 0.5 eV on average, and was about as often too wide as too narrow.", "r²SCAN+U can choose the wrong magnetic order, or give one to a crystal that really has none."], "structure": {"cell": {"a": 5.491, "c": 13.294}, "sites": [["La", "6c", 0, 0, 0.2504], ["Fe", "3a", 0, 0, 0], ["Al", "3b", 0, 0, 0.5], ["O", "18f", 0.01, 0.4496, 0.2481]], "relaxed_in": "r²SCAN+U (U = 2.5 eV on Fe)", "starting_structure": "a calculated one, made by putting other elements into a structure from the Materials Project or the Crystallography Open Database and relaxing it with the learned potential PET-OMat"}, "values": {"filled_shells": {"La 5d": {"electrons_per_atom": 1.2, "centre_eV": -2.81, "lower_mark_eV": -4.9, "upper_mark_eV": -1.2}, "La 4f": {"electrons_per_atom": 0.2, "centre_eV": -1.93, "lower_mark_eV": -4.2, "upper_mark_eV": -0.8}, "Fe 3d": {"electrons_per_atom": 5.6, "centre_eV": -5.53, "lower_mark_eV": -6.8, "upper_mark_eV": -1.6}, "Al 3p": {"electrons_per_atom": 0.6, "centre_eV": -3.94, "lower_mark_eV": -5.7, "upper_mark_eV": -1.7}, "O 2p": {"electrons_per_atom": 5.0, "centre_eV": -2.37, "lower_mark_eV": -4.9, "upper_mark_eV": -0.7}}, "shares_within_0.3_eV_of_the_valence_band_top_percent": {"O 2p": 79, "Fe 3d": 15, "La 5d": 1, "La 4f": 1, "Al 3p": 1, "the rest": 3}, "shares_within_0.3_eV_of_the_conduction_band_bottom_percent": {"Fe 3d": 86, "O 2p": 9, "La 5d": 2, "La 4f": 2, "the rest": 1}, "shares_of_the_highest_filled_state_percent": {"O 2p": 78, "Fe 3d": 19, "La 5d": 1, "the rest": 3}, "shares_of_the_lowest_empty_state_percent": {"Fe 3d": 88, "O 2p": 5, "La 5d": 3, "La 4f": 2, "the rest": 1}}, "ground_state": {"method": "r²SCAN+U", "program": "our DFT code", "energy_above_hull_meV_per_atom": 21, "magnetic_order": "antiferromagnetic"}, "run_times": {"this_property": ["Our DFT code, r²SCAN+U single point with density of states (20 atoms, 100 k-points, 700-point k-mesh for the density of states, spin-polarised): 1.8 min on 16 vCPUs (AMD EPYC)."]}}